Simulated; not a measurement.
{"material": "monolayer ZrS₃ on RuAl(110)", "family": "contacts to monolayer semiconductors", "design": {"channel": "ZrS3", "contact": "RuAl", "face": null}, "system": "monolayer ZrS₃ on RuAl(110)", "channel": "ZrS₃", "contact": "RuAl", "contact_structure": "B2", "contact_face": "(110)", "method": "One unstrained sheet on a slab of the contact, relaxed in r²SCAN+rVV10 by our DFT code, with 0.1 eV of Gaussian smearing, from a structure that the learned potential PET-MAD had chosen and relaxed. The free sheet's HSE06 band edges, with spin–orbit shifts from r²SCAN in VASP, are placed by the electrostatic potential at the sheet's innermost atoms. The values are the cells' weighted mean.", "check_against_measurements": {"summary": "Against published spectra of 18 monolayers on clean conductors (such as those of Bruix et al.), hole barriers were 0.20 eV off (root mean square, and 0.64 at worst), and the change from one channel to another 0.13 eV off, while three monolayer transistors' electron barriers (Xing et al. and Liu et al.) were 0.16 to 0.63 eV under the calculated ones. The change from one contact to another is much less sure: in those spectra it was 0.23 eV off, no better than predicting no change (0.20), and in devices, mostly of thicker flakes that were calculated as one sheet, it was 0.34 eV off against 0.42, a gain that rests on one laboratory's series, with only 5 of 14 large calculated changes measured at half their size or more. One more measured contact gave no result, as its relaxation didn't settle. A later comparison, with one spectrum each of MoSSe, WSSe, PtTe₂, phosphorene, arsenene and PbI₂ (such as that of Sakano et al.), was worse: their hole barriers were 0.38 eV off (0.73 for phosphorene), and a change of channel 0.41 eV, against 0.73 for predicting none. Beyond those, only the dichalcogenides of Mo and W, PtSe₂, InSe and GaSe were compared. The other properties, the metallic compounds and most of the other contacts weren't.", "properties": {"electron barrier": {"bar": "missed, with an error of 0.23 eV in a change of contact in spectra, against 0.20 for predicting no change, though it met the bar in devices and, over all the spectra, for a change of channel", "least_change_taken_as_resolved": "0.45 eV"}, "hole barrier": {"bar": "missed, with an error of 0.23 eV in a change of contact in spectra, against 0.20 for predicting no change, though it met the bar in devices and, over all the spectra, for a change of channel", "least_change_taken_as_resolved": "0.45 eV"}}, "failed": {"a barrier's change between two contacts, against spectra": "an error in a change of 0.23 eV, against a bar of 0.40 and 0.20 for predicting no change, though it beat that against devices"}}, "limits": "This is an ideal, clean and static contact to an undoped sheet, unlike a metal that is evaporated straight onto one. The free sheet's edges are moved rigidly, which leaves out the contact's screening of the gap and the mixing of their states. Barriers read from transistors can be far lower. Only pure Fe, Co and Ni have spin, and no charge density wave is looked for, though a contact's free top layer can relax into one. The sheet can shift one thin slab's work function by up to about 0.3 eV.", "caution": "Some of these results are doubtful; see the notes after them.", "definitions": "The electron barrier is the sheet's conduction edge less the Fermi level, and the hole barrier the Fermi level less its valence edge. The spacing is between the two facing planes of atoms. The work of separation parts the two without letting either relax.", "free_sheet": {"structure": "ZrSe₃ type", "lattice_A": [3.635, 5.155], "ionisation_energy_eV": 6.634, "electron_affinity_eV": 4.61}, "values": {"electron_barrier_eV": 0.409, "hole_barrier_eV": 1.615, "work_function_of_slab_underside_eV": 4.837, "vacuum_level_change_on_adding_sheet_eV": 0.228, "rigid_work_of_separation_J_per_m2": 2.975, "spacing_between_outer_planes_A": 1.993}, "cells": [{"contact_thickness": "5 planes", "contact_strains": [-0.0, -0.0029], "area_A2": 37.47, "weight": 0.5, "values": {"electron_barrier_eV": 0.394, "hole_barrier_eV": 1.63, "work_function_of_slab_underside_eV": 4.831, "vacuum_level_change_on_adding_sheet_eV": 0.218, "rigid_work_of_separation_J_per_m2": 2.983, "spacing_between_outer_planes_A": 1.992}, "largest_force_eV_per_A": 0.019, "structure_from_learned_potential": {"cell_A": [[0.0, 5.155, 0.0], [-7.269, 0.0, 0.0], [0.0, 0.0, 30.315]], "symbols": ["Zr", "Zr", "S", "S", "S", "S", "S", "S", "Zr", "Zr", "S", "S", "S", "S", "S", "S", "Ru", "Ru", "Ru", "Al", "Al", "Al", "Ru", "Ru", "Ru", "Al", "Al", "Al", "Ru", "Ru", "Ru", "Al", "Al", "Al", "Ru", "Ru", "Ru", "Al", "Al", "Al", "Ru", "Ru", "Ru", "Al", "Al", "Al"], "positions_A": [[-9.126, 3.943, 21.739], [-7.301, 6.43, 18.906], [-9.049, 5.041, 17.273], [-7.313, 4.967, 23.312], [-9.165, 7.692, 17.609], [-7.312, 8.05, 23.3], [-9.136, 6.498, 20.762], [-7.299, 9.072, 19.88], [-5.49, 3.942, 21.751], [-3.705, 6.433, 18.896], [-5.549, 5.199, 17.24], [-3.67, 4.967, 23.315], [-5.483, 7.804, 17.652], [-3.67, 8.05, 23.298], [-5.496, 6.499, 20.784], [-3.676, 9.082, 19.879], [-2.365, 3.457, 15.537], [-0.03, 0.014, 15.634], [-4.915, 1.675, 15.616], [-2.498, 0.956, 15.292], [-7.264, 2.581, 15.316], [-4.781, 4.197, 15.26], [-3.635, 0.0, 13.325], [-1.212, 1.718, 13.325], [-6.058, 3.436, 13.325], [-3.635, 2.577, 13.329], [-1.212, 4.296, 13.329], [-6.058, 0.859, 13.329], [-4.846, 1.718, 11.205], [-2.423, 3.436, 11.205], [0.0, 0.0, 11.205], [-4.846, 4.296, 11.211], [-2.423, 0.859, 11.211], [0.0, 2.577, 11.211], [-6.058, 3.436, 9.112], [-3.635, 0.0, 9.112], [-1.212, 1.718, 9.112], [-6.058, 0.859, 9.089], [-3.635, 2.577, 9.089], [-1.212, 4.296, 9.089], [0.0, 0.0, 7.0], [-4.846, 1.718, 7.0], [-2.423, 3.436, 7.0], [-7.269, 2.577, 7.03], [-4.846, 4.296, 7.03], [-2.423, 0.859, 7.03]]}, "structure_after_dft": {"cell_A": [[0.0, 5.155, 0.0], [-7.269, 0.0, 0.0], [0.0, 0.0, 30.315]], "symbols": ["Zr", "Zr", "S", "S", "S", "S", "S", "S", "Zr", "Zr", "S", "S", "S", "S", "S", "S", "Ru", "Ru", "Ru", "Al", "Al", "Al", "Ru", "Ru", "Ru", "Al", "Al", "Al", "Ru", "Ru", "Ru", "Al", "Al", "Al", "Ru", "Ru", "Ru", "Al", "Al", "Al", "Ru", "Ru", "Ru", "Al", "Al", "Al"], "positions_A": [[-9.164, 3.886, 21.682], [-7.324, 6.334, 18.878], [-9.063, 5.01, 17.25], [-7.353, 4.919, 23.26], [-9.205, 7.65, 17.626], [-7.357, 8.0, 23.27], [-9.18, 6.443, 20.723], [-7.319, 8.998, 19.854], [-5.526, 3.881, 21.72], [-3.784, 6.392, 18.846], [-5.501, 5.158, 17.188], [-3.695, 4.912, 23.27], [-5.584, 7.781, 17.685], [-3.697, 7.991, 23.258], [-5.538, 6.433, 20.789], [-3.722, 9.031, 19.838], [-2.375, 3.428, 15.555], [-0.03, 0.031, 15.646], [-4.898, 1.696, 15.647], [-2.493, 0.933, 15.267], [-7.263, 2.582, 15.314], [-4.776, 4.202, 15.242], [-3.635, 0.0, 13.318], [-1.212, 1.718, 13.318], [-6.058, 3.436, 13.318], [-3.635, 2.577, 13.363], [-1.212, 4.296, 13.363], [-6.058, 0.859, 13.363], [-4.846, 1.718, 11.233], [-2.423, 3.436, 11.233], [0.0, 0.0, 11.233], [-4.846, 4.296, 11.207], [-2.423, 0.859, 11.207], [0.0, 2.577, 11.207], [-6.058, 3.436, 9.12], [-3.635, 0.0, 9.12], [-1.212, 1.718, 9.12], [-6.058, 0.859, 9.131], [-3.635, 2.577, 9.131], [-1.212, 4.296, 9.131], [0.0, 0.0, 7.028], [-4.846, 1.718, 7.028], [-2.423, 3.436, 7.028], [-7.269, 2.577, 7.035], [-4.846, 4.296, 7.035], [-2.423, 0.859, 7.035]]}}, {"contact_thickness": "6 planes", "contact_strains": [-0.0, -0.0029], "area_A2": 37.47, "weight": 0.5, "values": {"electron_barrier_eV": 0.423, "hole_barrier_eV": 1.6, "work_function_of_slab_underside_eV": 4.842, "vacuum_level_change_on_adding_sheet_eV": 0.237, "rigid_work_of_separation_J_per_m2": 2.966, "spacing_between_outer_planes_A": 1.993}, "largest_force_eV_per_A": 0.015, "structure_from_learned_potential": {"cell_A": [[0.0, 5.155, 0.0], [-7.269, 0.0, 0.0], [0.0, 0.0, 32.427]], "symbols": ["Zr", "Zr", "S", "S", "S", "S", "S", "S", "Zr", "Zr", "S", "S", "S", "S", "S", "S", "Ru", "Ru", "Ru", "Al", "Al", "Al", "Ru", "Ru", "Ru", "Al", "Al", "Al", "Ru", "Ru", "Ru", "Al", "Al", "Al", "Ru", "Ru", "Ru", "Al", "Al", "Al", "Ru", "Ru", "Ru", "Al", "Al", "Al", "Ru", "Ru", "Ru", "Al", "Al", "Al"], "positions_A": [[-9.129, 3.942, 23.852], [-7.302, 6.431, 21.018], [-9.05, 5.04, 19.386], [-7.316, 4.967, 25.424], [-9.166, 7.69, 19.72], [-7.315, 8.05, 25.412], [-9.137, 6.497, 22.874], [-7.303, 9.072, 21.992], [-5.494, 3.942, 23.861], [-3.706, 6.432, 21.007], [-5.548, 5.2, 19.354], [-3.675, 4.966, 25.427], [-5.483, 7.806, 19.765], [-3.675, 8.049, 25.409], [-5.496, 6.499, 22.896], [-3.677, 9.081, 21.99], [-2.366, 3.457, 17.649], [-0.03, 0.015, 17.747], [-4.916, 1.677, 17.729], [-2.499, 0.955, 17.401], [-7.265, 2.582, 17.425], [-4.782, 4.199, 17.37], [-3.635, 0.0, 15.435], [-1.212, 1.718, 15.435], [-6.058, 3.436, 15.435], [-3.635, 2.577, 15.446], [-1.212, 4.296, 15.446], [-6.058, 0.859, 15.446], [-4.846, 1.718, 13.331], [-2.423, 3.436, 13.331], [0.0, 0.0, 13.331], [-4.846, 4.296, 13.312], [-2.423, 0.859, 13.312], [0.0, 2.577, 13.312], [-6.058, 3.436, 11.196], [-3.635, 0.0, 11.196], [-1.212, 1.718, 11.196], [-6.058, 0.859, 11.228], [-3.635, 2.577, 11.228], [-1.212, 4.296, 11.228], [0.0, 0.0, 9.121], [-4.846, 1.718, 9.121], [-2.423, 3.436, 9.121], [-7.269, 2.577, 9.081], [-4.846, 4.296, 9.081], [-2.423, 0.859, 9.081], [-1.212, 1.718, 7.0], [-6.058, 3.436, 7.0], [-3.635, 0.0, 7.0], [-1.212, 4.296, 7.036], [-6.058, 0.859, 7.036], [-3.635, 2.577, 7.036]]}, "structure_after_dft": {"cell_A": [[0.0, 5.155, 0.0], [-7.269, 0.0, 0.0], [0.0, 0.0, 32.427]], "symbols": ["Zr", "Zr", "S", "S", "S", "S", "S", "S", "Zr", "Zr", "S", "S", "S", "S", "S", "S", "Ru", "Ru", "Ru", "Al", "Al", "Al", "Ru", "Ru", "Ru", "Al", "Al", "Al", "Ru", "Ru", "Ru", "Al", "Al", "Al", "Ru", "Ru", "Ru", "Al", "Al", "Al", "Ru", "Ru", "Ru", "Al", "Al", "Al", "Ru", "Ru", "Ru", "Al", "Al", "Al"], "positions_A": [[-9.154, 3.884, 23.789], [-7.313, 6.33, 20.988], [-9.055, 5.013, 19.361], [-7.342, 4.917, 25.366], [-9.189, 7.654, 19.73], [-7.347, 7.998, 25.376], [-9.171, 6.442, 22.829], [-7.309, 8.996, 21.962], [-5.515, 3.879, 23.826], [-3.771, 6.392, 20.947], [-5.494, 5.153, 19.297], [-3.686, 4.909, 25.378], [-5.577, 7.775, 19.791], [-3.687, 7.989, 25.364], [-5.525, 6.431, 22.894], [-3.712, 9.03, 21.944], [-2.374, 3.427, 17.66], [-0.028, 0.029, 17.746], [-4.897, 1.695, 17.747], [-2.492, 0.931, 17.378], [-7.261, 2.582, 17.428], [-4.775, 4.2, 17.352], [-3.635, 0.0, 15.428], [-1.212, 1.718, 15.428], [-6.058, 3.436, 15.428], [-3.635, 2.577, 15.473], [-1.212, 4.296, 15.473], [-6.058, 0.859, 15.473], [-4.846, 1.718, 13.345], [-2.423, 3.436, 13.345], [0.0, 0.0, 13.345], [-4.846, 4.296, 13.319], [-2.423, 0.859, 13.319], [0.0, 2.577, 13.319], [-6.058, 3.436, 11.215], [-3.635, 0.0, 11.215], [-1.212, 1.718, 11.215], [-6.058, 0.859, 11.237], [-3.635, 2.577, 11.237], [-1.212, 4.296, 11.237], [0.0, 0.0, 9.137], [-4.846, 1.718, 9.137], [-2.423, 3.436, 9.137], [-7.269, 2.577, 9.116], [-4.846, 4.296, 9.116], [-2.423, 0.859, 9.116], [-1.212, 1.718, 7.026], [-6.058, 3.436, 7.026], [-3.635, 0.0, 7.026], [-1.212, 4.296, 7.045], [-6.058, 0.859, 7.045], [-3.635, 2.577, 7.045]]}}], "notes_on_the_results": {"notes": ["a bond in the sheet has changed by over 10%, so the barriers only say where the free sheet's edges would lie"]}, "run_times": ["starting structure from the learned potential PET-MAD, 2 runs (46 to 52 atoms): 34 to 55 s each on 16 vCPUs (AMD EPYC, Intel Xeon).", "r²SCAN+rVV10 relaxation in our DFT code, 2 runs (46 to 52 atoms): 144 to 248 s each on 16 vCPUs (AMD EPYC, Intel Xeon).", "r²SCAN+rVV10 single point in our DFT code, 2 runs (46 to 52 atoms): 115 to 142 s each on 16 vCPUs (AMD EPYC, Intel Xeon).", "r²SCAN+rVV10 single points on the whole and its two parts in our DFT code, 2 runs (46 to 52 atoms): 125 to 150 s each on 16 vCPUs (AMD EPYC)."]}